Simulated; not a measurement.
{"formula": "Y6WTe2", "space_group": "P-62m", "property": "orbital make-up of the electronic states", "method": {"name": "r²SCAN+rVV10, with Löwdin's projections of the states", "program": "our DFT code", "known_error": "In our tests on 61 crystals, our DFT code and VASP agreed within 0.05 eV on a centre and 1 point on a share nine times in ten, but another choice of orbitals often changes a share by 10 to 60% of itself, and typically moves a centre by 0.1 eV, or by 0.3 for an early metal's d and 0.7 for a metal's p."}, "notes": ["Our DFT code projects the states on free atoms' orbitals, made orthogonal by Löwdin's method, and our own script averages over energy, so counts and shares are approximate.", "A shell's centre is the mean energy of the middle 80% of its filled states, over all its element's atoms, and its marks are the means around their 10% and 90% points. Its count includes its share of the bonds, so a formally empty shell has one too.", "Energies are from the Fermi level, and states are counted down to −17 eV. A shell may have gaps between its marks, so its centre is a mean and needn't be a level. Weight in a distant band can pull a mark far out, and the centre too.", "Densities of states are of both spins, and are converged to about 5%, except beside narrow peaks and in dips. Those at the Fermi level are averaged over about 0.1 eV, so beside a steep edge they take in its tail.", "The rest of the states lies in shells that aren't named, such as most elements' outer s, or in no orbital, as between the atoms. Most metals' empty p shells aren't projected on, so their neighbours' counts and shares take in part of that weight.", "The d shell of Y is wide enough to take in part of the neighbours' states, so its weight in the filled states and at the Fermi level can be too high.", "These states are calculated without spin–orbit coupling, which would split Te 5p and W 5d."], "structure": {"cell": {"a": 8.205, "c": 4.275}, "sites": [["Y", "3f", 0.3929, 0, 0], ["Y", "3g", 0.7628, 0, 0.5], ["W", "1a", 0, 0, 0], ["Te", "2d", "1/3", "2/3", 0.5]], "relaxed_in": "r²SCAN+rVV10", "starting_structure": "a calculated one from the Open Quantum Materials Database"}, "values": {"filled_shells": {"Y 4d": {"electrons_per_atom": 2.1, "centre_eV": -1.71, "lower_mark_eV": -5.2, "upper_mark_eV": -0.3}, "W 5d": {"electrons_per_atom": 5.1, "centre_eV": -1.45, "lower_mark_eV": -1.9, "upper_mark_eV": -0.7}, "Te 5s": {"electrons_per_atom": 1.6, "centre_eV": -12.69, "lower_mark_eV": -12.9, "upper_mark_eV": -12.0}, "Te 5p": {"electrons_per_atom": 4.5, "centre_eV": -4.51, "lower_mark_eV": -5.4, "upper_mark_eV": -3.0}}, "states_at_the_fermi_level_per_eV_per_atom": 0.8, "mean_states_per_eV_per_atom_in_ranges_from_the_fermi_level": {"−1.5 to 0 eV": 0.86, "−0.3 to 0 eV": 0.74, "0 to 0.3 eV": 0.71, "0 to 1.5 eV": 0.91}, "shares_at_the_fermi_level_percent": {"Y 4d": 78, "W 5d": 10, "Te 5p": 2, "the rest": 9}, "states_at_the_fermi_level_per_eV_per_atom_of_its_element": {"Y 4d": 0.93, "W 5d": 0.75, "Te 5s": 0.011, "Te 5p": 0.088}}, "ground_state": {"method": "r²SCAN+rVV10", "program": "our DFT code", "energy_above_hull_meV_per_atom": 108, "magnetic_order": "none"}, "notes_on_the_results": {"notes": ["Within 1.5 eV of the Fermi level the density of states, per eV and atom and averaged over about 0.1 eV, is highest (1.66) at the lower end of that range. Within 1.5 eV of the Fermi level it is lowest (0.34) at +0.30 eV."]}, "run_times": {"this_property": ["Our DFT code, r²SCAN+rVV10 single point with density of states (9 atoms, 200 k-points, 1,500-point k-mesh for the density of states): 19 s on 16 vCPUs (AMD EPYC)."]}}